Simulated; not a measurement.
{"fragment": "Mo(N(CH3)2)4", "formula": "MoC8H24N4", "covered_by": "Si*, 25 in the cell, or 14.3 a nm²", "face": "Mo(110)", "about": "Part of a network of reactions for the thermal atomic layer deposition of Mo on itself. The slab was cut from the crystal at rev-vdW-DF2's lattice (a = 3.149 Å), and is 6.7 Å thick, with its lowest 50% of atoms held. In rev-vdW-DF2's tests of this slab with Cl, CO and an adatom, a finer k-mesh than the energies' moved an energy of adsorption by up to 0.03 eV (1.5%), a wider cell (where the site was the same) by 0.02 eV (0.8%), and more held layers by 0.02 eV (0.9%), where the percentages are of those energies' mean size. ", "method": "Plane-wave PAW DFT in our DFT code. rev-vdW-DF2 made the structures and vibrations, from starts that learned potentials proposed, and r²SCAN+rVV10, optB88-vdW and RPBE are single points on those structures. optB88-vdW is close kin to rev-vdW-DF2, so their agreement shows little. RPBE has no dispersion, so it binds large fragments too weakly, to the slab and to each other. A star marks what is adsorbed. Energies are electronic, with no zero-point energy unless they say so. PET-MAD ran with D3 dispersion. The slab is Mo100, with its lowest 50 atoms held, in a cell of 1.75 nm² by 30 Å, with a dipole correction. Its k-mesh is 2×2 shifted for structures and 3×3 for energies, which are extrapolated from a Gaussian smearing of 0.2 eV. Each energy had a search for lower electronic states. rev-vdW-DF2's also tested for a magnet, and the other methods have spin only where it found one. In a bond or a structure the slab's atoms are marked (s) and the layer's (l), and z is from the slab's highest atom under the layer alone. Atoms count as bonded within 1.22 times the sum of their covalent radii plus 0.1 Å, and hollows of different stacking aren't told apart. Wavenumbers are with the slab held still, so by the reduced mass the stretch of a bond to one of its atoms is too low, by up to about half where that atom is much the lighter. The layer is held still too, so the stretch of a heavy atom's bond to one of its light atoms can be several times too low. The layer serves as the surface. Its atoms stay near their places in the lowest arrangement found in which all touch the slab, and none of the slab's moves by over about 1.8 Å. Each energy is taken against that layer alone. Whatever the equation names is added to the whole layer. Whether such a layer would form, or last at a process's temperature, isn't tested here.", "the_layer_alone_in_rev-vdW-DF2": {"copies_by_their_bonds": {"Si to 3 Mo": 17, "Si to 4 Mo": 5, "Si to 2 Mo": 3}, "contacts_of_bonding_length_between_copies": {"Si–Si": 42}}, "known_errors": ["Against 9 binding energies of H, O and small molecules on Ru, Rh and Ir, derived from measurements, the mean absolute error was 0.33 eV (29% of the mean size) in rev-vdW-DF2, 0.49 (43%) in r²SCAN+rVV10, 0.33 (29%) in optB88-vdW and 0.29 (25%) in RPBE. In rev-vdW-DF2, all of them were too strong. RPBE's error is mostly that of NH₃ and two alkanes, which it binds too weakly or not at all. In rev-vdW-DF2, 7 differences between them of over 0.2 eV (0.61 on average) were 25% off, and 100% had the right sign. So rev-vdW-DF2 missed our pass mark (0.2 eV and 25%, with differences under 50% off and 85% right in sign). Trends between faces are barely tested. No measured case had a halogen, a precursor or a large ligand, or was on Mo or a compound.", "In all 26 whole reactions that were checked against tabulated enthalpies (of metal halides, carbonyls and RuO₄), all four methods put the way from the gaseous precursor to the film too far uphill, by a mean 1.6 to 1.9 eV a molecule (47% to 57% of the mean size). Their spread doesn't show this error, and how it's shared among the steps is unknown.", "That check is of clean faces. Among spectators only two values were checked, water's binding among O on Ru and CO's barrier to burning among O on Rh (with 0.44 of a layer, against the measured 0.5), and the mean absolute error was 0.18 eV (20% of the mean size) in rev-vdW-DF2, 0.33 (37%) in r²SCAN+rVV10, 0.18 (21%) in optB88-vdW and 0.27 (30%) in RPBE. These are too few for a pass.", "A lower arrangement may exist. A fragment that is no step's reactant has seldom had such a start.", "Of 161 random states and tops on covered faces, a search twice as long from another seed found one lower by over 0.1 eV for 29 (18%), by 1.12 eV at most, and only a higher one for 25. It found one for 1 of the 2 that had none.", "In 14 random cases with no spin in the narrower cells, VASP's r²SCAN+rVV10 gave the saddles' heights over their two ends within 0.008 eV of this program's on average (1.0% of their mean size), and 0.04 eV at worst."], "search": "The learned potential PET-MAD relaxed 112 starts, and then 96 changes to the lowest. The starts brought the free molecule down onto the layer, so a lower form may lie behind a barrier. Another learned potential relaxed the lowest again, with more starts. DFT relaxed 4 of the proposed structures.", "reaction": "Mo(N(CH3)2)4(g) → Mo(N(CH3)2)4*", "its_energy_eV": {"covered": {"rev-vdW-DF2": -1.37, "r²SCAN+rVV10": -1.54, "optB88-vdW": -1.5, "RPBE": -0.17, "range": "1.37 eV, 120% of their mean size (0.17 eV without RPBE)", "signs": "agree"}, "clean": {"rev-vdW-DF2": -4.01, "r²SCAN+rVV10": -4.4, "optB88-vdW": -3.98, "RPBE": -0.48}}, "rise_from_the_clean_face_eV": {"rev-vdW-DF2": 2.64, "r²SCAN+rVV10": 2.86, "optB88-vdW": 2.48, "RPBE": 0.31, "range": "2.55 eV, 123% of their mean size (0.38 eV without RPBE)", "signs": "agree"}, "in_rev-vdW-DF2": {"bonded": "no bond to the slab", "bonded_on_the_clean_face": "Mo to 4 Mo; N to 1 Mo (×3)", "bonds_to_the_slab_Å": "none, and the nearest contact is 2.60 Å", "own_bonds_Å": {"Mo1–N6": 1.95, "C2–N6": 1.46, "N6–C7": 1.46, "Mo1–N15": 1.92, "C11–N15": 1.46, "N15–C16": 1.46, "Mo1–N24": 1.93, "C20–N24": 1.46, "N24–C25": 1.46, "Mo1–N33": 1.93, "C29–N33": 1.46, "N33–C34": 1.46}, "bader_charge_e": 0.48, "bader_charges_e": {"Mo1": 1.94, "C2": 0.33, "N6": -1.07, "C7": 0.33, "C11": 0.32, "N15": -1.06, "C16": 0.32, "C20": 0.31, "N24": -1.07, "C25": 0.32, "C29": 0.32, "N33": -1.07, "C34": 0.3}, "work_function_eV": {"the_layer_alone": 4.99, "with_it": 3.35}, "moment_of_the_cell_μB": 0.61, "wavenumbers_cm-1": "27 34 40 45 49 52 71 78 86 88 89 102 104 117 135 160 169 190 200 206 209 211 212 219 238 240 267 269 273 290 327 336 339 351 355 544 563 566 579 922 923 933 938 1017 1021 1022 1026 1046 1049 1049 1057 1089 1092 1104 1108 1120 1128 1132 1143 1226 1227 1229 1230 1374 1376 1380 1384 1399 1401 1402 1404 1407 1408 1416 1418 1421 1424 1430 1431 1432 1435 1439 1441 1446 1446 1451 1456 2813 2853 2875 2877 2879 2882 2888 2890 2906 2912 2913 2919 2926 2931 2935 2937 2998 3001 3001 3007 3010 3013 3014 3015", "structure_Å": "Mo1 0.00 0.00 6.78; C2 0.47 -1.14 9.51; H3 -0.22 -1.43 10.32; H4 1.43 -0.85 9.98; H5 0.65 -2.02 8.88; N6 -0.09 -0.05 8.72; C7 -0.34 1.14 9.53; H8 -0.76 1.95 8.91; H9 -1.05 0.92 10.34; H10 0.59 1.52 10.00; C11 2.89 -0.27 6.03; H12 3.32 -0.15 5.01; H13 2.60 -1.32 6.15; H14 3.67 -0.02 6.76; N15 1.73 0.61 6.18; C16 2.09 2.02 6.12; H17 2.49 2.26 5.12; H18 1.21 2.66 6.29; H19 2.86 2.27 6.87; C20 -1.30 2.05 4.99; H21 -2.01 1.70 4.21; H22 -1.55 3.10 5.22; H23 -0.29 2.02 4.55; N24 -1.37 1.23 6.19; C25 -2.73 1.16 6.72; H26 -3.08 2.17 7.00; H27 -3.43 0.75 5.97; H28 -2.76 0.53 7.62; C29 -1.42 -2.60 6.72; H30 -1.07 -3.62 6.96; H31 -2.24 -2.70 5.99; H32 -1.81 -2.15 7.64; N33 -0.32 -1.81 6.17; C34 0.21 -2.38 4.95; H35 -0.59 -2.51 4.19; H36 0.65 -3.38 5.15; H37 0.99 -1.73 4.51"}, "notes": ["Mo(N(CH3)2)4* is bound differently on the clean face (Mo to 4 Mo; N to 1 Mo (×3)), so the two faces' values are of unlike states."], "doubts": ["Some of these results are doubtful; see the notes after them."], "notes_on_the_results": {"doubts": ["Mo(N(CH3)2)4* has no bond to the surface, but a Bader charge of +0.48 e in rev-vdW-DF2. The energy of such a transfer of charge depends on the cell's area, and these functionals tend to overstate it.", "In rev-vdW-DF2 1 of 4 starts of Mo(N(CH3)2)4* on the clean face didn't stay as they were. The lowest of those became Mo(N(CH3)2)3* + N(CH3)2*, 0.15 eV above the given state, which may be short-lived."]}, "run_times": ["a search for a fragment's layers with the learned potential PET-MAD (137 atoms): 3,176 s on 16 vCPUs (AMD EPYC).", "anneals by molecular dynamics, and relaxations with a learned potential, and not DFT, 3 runs (125 to 130 atoms): 106 to 159 s each on one shared H100.", "relaxations with a learned potential, and not DFT, 4 runs (125 to 162 atoms): 2 to 22 s each on one shared H100.", "rev-vdW-DF2 relaxation of a slab in our DFT code, 20 runs (125 to 162 atoms): 150 to 8,410 s each on 16 vCPUs (AMD EPYC, Intel Xeon).", "rev-vdW-DF2 single point on a slab in our DFT code, with a search for lower electronic states, 2 runs (125 atoms): 66 to 1,086 s each on 16 vCPUs (AMD EPYC, Intel Xeon).", "a search for a fragment's poses with the learned potential PET-MAD (162 atoms): 1,782 s on 16 vCPUs (AMD EPYC).", "a run of our DFT code that needed more memory (125 atoms): 472 s on 16 vCPUs (AMD EPYC).", "rev-vdW-DF2 single point on a slab in our DFT code, with a search for lower electronic states, 2 runs (125 to 162 atoms): 404 to 2,158 s each on 32 vCPUs (Intel Xeon).", "r²SCAN+rVV10 single point on a slab in our DFT code, with a search for lower electronic states (125 atoms): 1,290 s on 16 vCPUs (Intel Xeon).", "optB88-vdW single point on a slab in our DFT code, with a search for lower electronic states (125 atoms): 114 s on 16 vCPUs (AMD EPYC).", "RPBE single point on a slab in our DFT code, with a search for lower electronic states (125 atoms): 94 s on 16 vCPUs (AMD EPYC).", "rev-vdW-DF2 force constants of an adsorbate by finite differences in our DFT code, 7 runs (162 atoms): 2,889 to 6,810 s each on 16 vCPUs (AMD EPYC, Intel Xeon).", "r²SCAN+rVV10 single point on a slab in our DFT code, with a search for lower electronic states (162 atoms): 2,520 s on 32 vCPUs (Intel Xeon).", "optB88-vdW single point on a slab in our DFT code, with a search for lower electronic states (162 atoms): 450 s on 32 vCPUs (Intel Xeon).", "RPBE single point on a slab in our DFT code, with a search for lower electronic states (162 atoms): 340 s on 32 vCPUs (AMD EPYC)."]}